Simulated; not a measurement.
{"formula": "SbS2", "space_group": "C2/m", "property": "lattice thermal conductivity", "of": {"temperature_K": 600}, "method": {"name": "the phonons' Boltzmann equation with three-phonon, four-phonon and isotope scattering, and wave-like tunnelling between branches, on forces from r²SCAN+rVV10", "program": "The DFT code, phono3py 4.13 and FourPhonon 1.3, with our own scripts for the force constants", "known_error": "In our tests near 300 K, some in PBEsol, crystals that were too anharmonic for this method or had imaginary modes came out at 0.3 to 4 times the measured value."}, "notes": ["An element's sites are numbered in the order in which the structure lists them.", "Wavevectors q are in the reciprocal axes of the conventional cell.", "The values leave out spin–orbit coupling.", "The remaining notes are on the crystal's structure and ground state.", "The gap in r²SCAN+rVV10 is typically 20 to 30% too narrow, by our tests."], "caution": "Some of these results are doubtful; see the notes after them.", "structure": {"cell": {"a": 15.302, "b": 3.91, "c": 11.586, "beta": 124.03}, "sites": [["Sb", "4i", 0.1174, 0, 0.4148], ["Sb", "4i", 0.1868, 0, 0.0783], ["S", "4i", 0.168, 0, 0.8527], ["S", "4i", 0.2874, 0, 0.6442], ["S", "4i", 0.4187, 0, 0.4486], ["S", "4i", 0.4686, 0, 0.0597]], "relaxed_in": "r²SCAN+rVV10", "starting_structure": "a calculated one from the Open Quantum Materials Database"}, "values": {"conductivity_W_per_m_K": null}, "ground_state": {"method": "r²SCAN+rVV10", "program": "dft", "energy_above_hull_meV_per_atom": 7, "magnetic_order": "none"}, "notes_on_the_results": {"notes": ["The conductivity isn't settled, since at 600 K the calculated widths of its phonons are on average 16.6% of their frequencies, counting none as over 100%, and we trust this perturbation theory only up to 8%. Without four-phonon scattering, whose calculated rates are unsure once they are so high, the mean width would be 10.5%. The fitted force constants give no imaginary phonon.", "Much of the heat would pass by tunnelling between modes, which this method overestimates in a crystal of weakly bound layers, chains or molecules. The solution itself came to 0.94 W/(m K), as a mean over directions. That and the figures below may be far off, and count as no values. In our tests, crystals that were too anharmonic mostly came out at 0.4 to 0.9 times their measured conductivities, but CuI at 4 times. The force constants were fitted to the forces in 118 randomly displaced supercells, with Born charges found by perturbation theory with r²SCAN.", "By direction, the solution came to 0.86 W/(m K) along a, 1.68 along b and 0.44 along c, and its principal values are 0.27, 0.86 and 1.68. The lowest lies 1° from the normal to a and b. The lowest isn't settled, since much of it is tunnelling between modes, which this method overestimates across weakly bound layers or chains.", "The heat capacity is 1.69 MJ/(m³ K). In displacements as large as classical thermal motion's, the cubic forces are 24% of the harmonic ones. The strongest bonds set that figure, which says little of a loosely held atom. Over all the modes, most of which carry little heat, the phonons' widths are on average 16.6% of their frequencies, and would be 10.5% without four-phonon scattering. Four-phonon collisions make 33% of the scattering of those that carry the heat.", "Half of the heat is carried by phonons below 46 cm⁻¹, and nine tenths below 125, in a spectrum that reaches 479 and whose widest gap runs from 341 to 470. Half is carried by free paths of over 3.8 nm, in modes that hold 3.1% of the heat capacity. Half is carried by phonons that are faster than 1.9 km/s, and half by those that live longer than 2.0 ps. These medians follow whichever modes still carry the heat, so more scattering can raise them.", "By frequency, in steps of 20 cm⁻¹ from zero, the shares of the heat are 10, 29, 28, 12, 8, 3, 2, 2 and 2%, with 4% above 180. By branch, counted from the lowest at each wavevector, the first 6 carry 17, 20, 12, 9, 5 and 4%, and the other 30 together 33%.", "These are the 8 modes with the largest shares of the heat on this mesh of 750 wavevectors, each with its number of equivalent wavevectors, its frequency, speed and lifetime, and their joint share: branch 2 at q = (0, 1/15, 0), ×2, 16 cm⁻¹, 2.8 km/s, 16 ps, 1.6%; branch 3 at q = (0, 1/15, 0), ×2, 25 cm⁻¹, 4.3 km/s, 6.4 ps, 1.6%; branch 2 at q = (0, 1/15, 1/5), ×4, 18 cm⁻¹, 2.5 km/s, 12 ps, 1.6%; branch 2 at q = (0, 0, 1/5), ×2, 12 cm⁻¹, 2.1 km/s, 18 ps, 1.0%; branch 2 at q = (1/5, 1/15, 0), ×4, 19 cm⁻¹, 2.6 km/s, 6.0 ps, 0.8%; branch 2 at q = (2/5, 1/15, 0), ×4, 24 cm⁻¹, 2.6 km/s, 7.1 ps, 0.8%; branch 2 at q = (1/5, 1/15, 1/5), ×4, 24 cm⁻¹, 2.4 km/s, 7.0 ps, 0.7%; branch 2 at q = (1/5, 2/15, −1/5), ×4, 31 cm⁻¹, 2.5 km/s, 6.8 ps, 0.7%. The modes nearest Γ also stand for the longer waves that the mesh misses, so their shares, and those of the lowest frequencies, depend on the mesh. The four-phonon rates are sampled at random, so the lifetime and share of a mode that is scattered mostly that way can be far off.", "It would be 54% higher without four-phonon scattering, the same with one isotope of each element, and 3% lower by relaxation times, which treat every collision as resisting the flow. Tunnelling between modes gives 38% of it, or 0.35 W/(m K), which is left out of the shares of the heat above. Our own correction for the longest sound waves, which phono3py's mesh samples poorly, gives 4% of the conductivity. In grains of 100 nm, whose walls scatter every phonon, it is 0.90 W/(m K), or 96% as much. Of the heat in those grains, tunnelling aside, half is carried below 48 cm⁻¹ and nine tenths below 129, and the lowest three branches carry 47%. Tunnelling isn't calculated again for the mean values without four-phonon scattering, with one isotope of each element and in grains, but is held at 0.35 W/(m K).", "By the fitted force constants, the lowest optical mode at Γ is 23 cm⁻¹, moving the atoms mostly along b, with 92% of its kinetic energy on Sb (51% on Sb1 and 41% on Sb2); and the lowest mode of the waves that double the cell, at the zone-boundary point q = (1, 0, 0), is 15 cm⁻¹, moving the atoms mostly along b, with 85% of its kinetic energy on Sb (71% on Sb1 and 15% on Sb2) and 15% on S. Under 40 cm⁻¹ the fit can be off by tens of cm⁻¹, and can hide a weak instability.", "At 600 K its phonons are strongly damped. Heat then also shifts their frequencies, which is left out, and can change the value by a third or more.", "A separate calculation of its harmonic spectrum, by frozen waves, found no imaginary mode at its own wavevectors."]}, "run_times": {"this_property": ["Drawing of randomly displaced supercells: 1 s on 4 vCPUs (Intel Xeon).", "r²SCAN+rVV10 single point, 122 runs: from 7 s (48 atoms, 4 k-points) to 46 s (60 atoms, 18 k-points) on 16 vCPUs (AMD EPYC), summing to 30 min.", "r²SCAN DFPT permittivity and Born charges with their ground state (12 atoms, 54 k-points, further k-points of its own for the field's response): 45 s on 16 vCPUs (AMD EPYC).", "phono3py and FourPhonon, phonon Boltzmann transport with three-phonon scattering and randomly sampled four-phonon processes, after a fit of force constants to given forces (12 atoms, 750 three-phonon q-points): 8.2 min on 16 vCPUs (AMD EPYC).", "Together these used 10 vCPU-hours."]}}